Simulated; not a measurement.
{"fragment": "SiH3", "formula": "SiH3", "covered_by": "Cl*, 14 in the cell, or 9.2 a nm²", "face": "TaSi₂(10-12)", "about": "Part of a network of reactions for the thermal atomic layer deposition of TaSi2 on itself. The slab was cut from the crystal at rev-vdW-DF2's lattice (a = 4.800, c = 6.586 Å), and is 7.6 Å thick, with its lowest 52% of atoms held and Si outermost. In rev-vdW-DF2 it had the lowest surface energy of 24 endings of 6 low-index faces that aren't polar, each in its smallest cell, at chemical potentials midway between those of the film's equilibria with its two neighbouring solids. In rev-vdW-DF2's tests of this slab with Cl, CO and an adatom, a finer k-mesh than the energies' moved an energy of adsorption by up to 0.009 eV (0.6%), a wider cell (where the site was the same) by 0.01 eV (0.7%), and more held layers by 0.06 eV (3.8%), where the percentages are of those energies' mean size.", "method": "Plane-wave PAW DFT in our DFT code. rev-vdW-DF2 made the structures and vibrations, from starts that learned potentials proposed, and r²SCAN+rVV10, optB88-vdW and RPBE are single points on those structures. optB88-vdW is close kin to rev-vdW-DF2, so their agreement shows little. RPBE has no dispersion, so it binds large fragments too weakly, to the slab and to each other. A star marks what is adsorbed. Energies are electronic, with no zero-point energy unless they say so. PET-MAD ran with D3 dispersion. The slab is Ta27Si60, with its lowest 45 atoms held, in a cell of 1.53 nm² by 25 Å, with a dipole correction. Its k-mesh is 2×2 shifted for structures and 3×3 shifted for energies, which are extrapolated from a Gaussian smearing of 0.2 eV. Each energy had a search for lower electronic states. rev-vdW-DF2's also tested for a magnet, and the other methods have spin only where it found one. In a bond or a structure the slab's atoms are marked (s) and the layer's (l), and z is from the slab's highest atom under the layer alone. Atoms count as bonded within 1.22 times the sum of their covalent radii plus 0.1 Å, and hollows of different stacking aren't told apart. Wavenumbers are with the slab held still, so by the reduced mass the stretch of a bond to one of its atoms is too low, by up to about half where that atom is much the lighter. The layer is held still too, so the stretch of a heavy atom's bond to one of its light atoms can be several times too low. The layer's copies are spectators, and whatever the equation names is added to them. Every structure has that same count, which stay whole on the slab but are arranged anew, and its energy is taken against the layer alone, as its own search arranged it, which needn't be the lowest way. What is added can squeeze the spectators into the rest of a small cell, which can cost more than on a wide face at this coverage. Only a metal atom that is added, bare or in a complex, may bond to spectators, and not if one of its ligands is their like. Any other bond to one counts as another species, and so as another step. Whether such a layer would form, or last at a process's temperature, isn't tested here.", "the_layer_alone_in_rev-vdW-DF2": {"copies_by_their_bonds": {"Cl to 1 Si and 1 Ta": 8, "Cl to 1 Si": 6}, "it_rebuilds_the_face": "It moves atoms of the slab by up to about 1.4 Å."}, "known_errors": ["Against 9 binding energies of H, O and small molecules on Ru, Rh and Ir, derived from measurements, the mean absolute error was 0.33 eV (29% of the mean size) in rev-vdW-DF2, 0.49 (43%) in r²SCAN+rVV10, 0.33 (29%) in optB88-vdW and 0.29 (25%) in RPBE. In rev-vdW-DF2, all of them were too strong. RPBE's error is mostly that of NH₃ and two alkanes, which it binds too weakly or not at all. In rev-vdW-DF2, 7 differences between them of over 0.2 eV (0.61 on average) were 25% off, and 100% had the right sign. So rev-vdW-DF2 missed our pass mark (0.2 eV and 25%, with differences under 50% off and 85% right in sign). Trends between faces are barely tested. No measured case had a halogen, a precursor or a large ligand, or was on Mo or a compound.", "That check is of clean faces. Among spectators only two values were checked, water's binding among O on Ru and CO's barrier to burning among O on Rh (with 0.44 of a layer, against the measured 0.5), and the mean absolute error was 0.18 eV (20% of the mean size) in rev-vdW-DF2, 0.33 (37%) in r²SCAN+rVV10, 0.18 (21%) in optB88-vdW and 0.27 (30%) in RPBE. These are too few for a pass.", "A lower arrangement may exist. A fragment that is no step's reactant has seldom had such a start.", "Of 161 random states and tops on covered faces, a search twice as long from another seed found one lower by over 0.1 eV for 29 (18%), by 1.12 eV at most, and only a higher one for 25. It found one for 1 of the 2 that had none.", "In 14 random cases with no spin in the narrower cells, VASP's r²SCAN+rVV10 gave the saddles' heights over their two ends within 0.008 eV of this program's on average (1.0% of their mean size), and 0.04 eV at worst."], "search": "The learned potential PET-MAD relaxed 56 starts, and then 32 changes to the lowest. Some were set aside, as it bonded to a spectator (8 starts); a spectator rose out of contact with the slab (4 starts); one of the slab's atoms left its site (2 starts). Another learned potential relaxed the lowest again. DFT relaxed 5 of the proposed structures.", "reaction": "SiH4(g) → SiH3* + 0.5 H2(g)", "its_energy_eV": {"covered": {"rev-vdW-DF2": 0.54, "r²SCAN+rVV10": 0.62, "optB88-vdW": 0.7, "RPBE": 1.7, "range": "1.16 eV, 130% of their mean size (0.16 eV without RPBE)", "signs": "agree"}, "clean": {"rev-vdW-DF2": -0.89, "r²SCAN+rVV10": -0.98, "optB88-vdW": -0.83, "RPBE": -0.37}}, "rise_from_the_clean_face_eV": {"rev-vdW-DF2": 1.43, "r²SCAN+rVV10": 1.6, "optB88-vdW": 1.52, "RPBE": 2.07, "range": "0.64 eV, 39% of their mean size (0.17 eV without RPBE)", "signs": "agree"}, "in_rev-vdW-DF2": {"bonded": "Si to 1 Si and 1 Ta; H to 1 Ta", "bonded_on_the_clean_face": "Si to 1 Si and 1 Ta; H to 1 Ta", "bonds_to_the_slab_Å": {"Si1–Si(s)": [2.32], "Si1–Ta(s)": [2.92], "H3–Ta(s)": [1.94]}, "own_bonds_Å": {"Si1–H2": 1.49, "Si1–H3": 1.61, "Si1–H4": 1.48}, "bader_charge_e": -0.01, "bader_charges_e": {"Si1": 1.83, "H2": -0.6, "H3": -0.62, "H4": -0.62}, "work_function_eV": {"the_layer_alone": 5.46, "with_it": 5.33}, "wavenumbers_cm-1": "165 184 314 450 491 632 746 861 1285 1592 2188 2230", "to_the_nearest_spectators_Å": ["H4–Cl(l) 2.77", "H3–Cl(l) 2.80", "Si1–Cl(l) 3.04"], "structure_Å": "Si1 0.00 0.00 0.71; H2 0.82 -0.25 1.92; H3 -0.03 -1.49 0.10; H4 -1.43 0.25 0.98; Ta(s) 0.28 -1.44 -1.82; Si(s) 1.03 1.13 -1.04; Cl(l) -4.09 0.71 1.62; Cl(l) 0.17 -4.19 0.81; Cl(l) -0.29 2.78 1.91"}, "doubts": ["Some of these results are doubtful; see the notes after them."], "notes_on_the_results": {"doubts": ["SiH3*, with the layer, moves an atom of the slab by about 1.43 Å, so it doesn't simply lie on the face as that was cut.", "The layer itself may not last. In rev-vdW-DF2 a structure of it in which one of the slab's atoms left its site lay 0.32 eV lower, and was set aside."]}, "run_times": ["a search for a fragment's layers with the learned potential PET-MAD (108 atoms): 3,490 s on 16 vCPUs (AMD EPYC).", "anneals by molecular dynamics, and relaxations with a learned potential, and not DFT (101 atoms): 125 s on one shared H100.", "relaxations with a learned potential, and not DFT, 2 runs (101 to 105 atoms): 1 s each on one shared H100.", "rev-vdW-DF2 relaxation of a slab in our DFT code, 10 runs (101 to 105 atoms): 120 to 413 s each on 16 vCPUs (AMD EPYC, Intel Xeon).", "rev-vdW-DF2 single point on a slab in our DFT code, with a search for lower electronic states, 3 runs (101 to 105 atoms): 53 to 543 s each on 16 vCPUs (AMD EPYC).", "a search for a fragment's poses with the learned potential PET-MAD (91 atoms): 136 s on 16 vCPUs (AMD EPYC).", "a search for a fragment's poses among spectators with the learned potential PET-MAD (105 atoms): 492 s on 16 vCPUs (AMD EPYC).", "r²SCAN+rVV10 single point on a slab in our DFT code, with a search for lower electronic states, 2 runs (101 to 105 atoms): 291 to 304 s each on 16 vCPUs (AMD EPYC).", "optB88-vdW single point on a slab in our DFT code, with a search for lower electronic states, 2 runs (101 to 105 atoms): 100 to 114 s each on 16 vCPUs (AMD EPYC).", "RPBE single point on a slab in our DFT code, with a search for lower electronic states, 2 runs (101 to 105 atoms): 56 to 79 s each on 16 vCPUs (AMD EPYC).", "rev-vdW-DF2 force constants of an adsorbate by finite differences in our DFT code (105 atoms): 633 s on 16 vCPUs (AMD EPYC)."]}